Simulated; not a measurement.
{"molecule": "TaCl(OEt)", "what": "How chloro(ethoxo)tantalum ionises, takes up an electron and breaks into ions, in the gas", "formula": "C2H5ClOTa", "ligands": {"OEt": "ethoxo"}, "about": "Each species is calculated as one molecule in vacuum, in its lowest form found. Molecules are chosen to fill series, and some have never been made.", "series": ["The ions of MCl(OEt), in the gas", "The ions of TaClX, in the gas", "The ions of TaClₙ(OEt), in the gas", "The ions of TaCl₂₋ₙ(OEt)ₙ, in the gas", "Ions by the loss of Cl from MCl(OEt), in the gas", "Ions by the loss of Cl from TaClX, in the gas", "Ions by the loss of Cl from TaClₙ(OEt), in the gas", "Ions by the loss of OEt from MCl(OEt), in the gas", "Ions by the loss of X from TaClX, in the gas", "Ions by the loss of OEt from TaClₙ(OEt), in the gas"], "method": {"program": "PySCF 2.15.1, with density fitting. Our own code converges most of its orbitals, by direct minimisation, moves the atoms, and does some of its sums in a faster order.", "structures": "Relaxed in ωB97X-D3(BJ) and def2-TZVP (def2-SVP on C and H past 12 atoms), with core potentials beyond Kr, and with diffuse s and p functions for an anion. Differences of its forces gave the harmonic vibrations. Hirshfeld's charges and spins rest on spherical, spin-restricted Hartree–Fock atoms in their ground configurations, with fractional fillings.", "search": "A neutral's shapes, conformers and spins were searched with the learned potential OrbMol-v2, and then with DFT. Each ion was relaxed in its likely spins, first in def2-SVP, from the neutral's structure, from forms that the potential proposed and, with up to 8 atoms, from stretched and bent ones. It's the lowest form that any start reached, even if its bonds changed. Other isomers weren't searched for, and may lie lower.", "energies": "Differences of single points on those structures, with all electrons and scalar relativity (X2C), in x2c-TZVPPall with diffuse s, p and d functions (on H, x2c-TZVPall with a diffuse s). Each electronic state is the lowest found in ωB97X-D3(BJ), and the other methods start from it. Open shells are unrestricted, and so is a singlet where that was found to lower it. The main method is ωB97M-V, whose VV10 term is added after convergence, and B2GP-PLYP is a double hybrid. Each species has the spin that is lowest in ωB97M-V, unless all three other functionals put another lower. PBE0, and r²SCAN more so, tend to spread a hole or an extra electron too widely, which makes such ions too stable. An anion counts only if it holds its electron, in ωB97M-V and at its own structure, since the energy of one that doesn't depends on the basis.", "CCSD(T)": "On BHandHLYP's determinant of the same state, in x2c-QZVPPall with diffuse s to f functions (on H, x2c-TZVPPall with diffuse s and p). The empty orbitals are cut to the natural ones with fillings over about 10⁻⁴, and MP2 adds the rest. The valence is correlated, with the outer core of groups 1 to 12 and the filled d shell of groups 13 and 14. It isn't extrapolated to a complete basis.", "shared_terms": "Every method's value includes the same spin–orbit shift, from two-component X2C with Boettger's screening, in a split-valence basis, with 30% exact and 70% non-collinear Slater exchange, whose spin part is scaled where a transition metal's spin would otherwise change. In tests that scaling itself lowered a state by up to 0.14 eV (2% of an ionisation energy), and which states had it isn't recorded. The shift can also miss much of a degenerate level's lowering, which matters most in small radicals of heavy metals. Adiabatic values and thresholds are for 0 K, with the same unscaled zero-point energies. Vertical ones have none. An affinity is positive where the anion lies below the neutral.", "neutrals_whose_search_was_refined_in_PBE0-D3(BJ)_in_dft": ["TaCl", "OEt"]}, "checks_against_measurements": ["On 24 measured vertical ionisation energies of transition metals' compounds (d⁰ and d¹⁰ halides and oxides, metallocenes and two carbonyls), ωB97M-V is off by a mean of 0.22 eV (2.3%), which passes the limit of 5% that was set beforehand, as do its trends. It had no case like this one, so this counts as unchecked.", "On 23 measured adiabatic ionisation energies of transition metals' compounds (small oxides, carbonyls, Cp compounds and three monofluorides), ωB97M-V is off by a mean of 0.22 eV (2.9%), which passes the limit of 5% that was set beforehand, as do its trends. It had no case like this one, so this counts as unchecked.", "On 36 measured adiabatic electron affinities of transition metals' compounds (mostly oxides and carbonyls, with only two halides), ωB97M-V is off by a mean of 0.20 eV (9.8%), which passes the limit of 12% that was set beforehand, as do its trends. It had no case like this one, so this counts as unchecked.", "On 14 measured vertical detachment energies (two thirds of them of metal halides' closed-shell anions), ωB97M-V is off by a mean of 0.13 eV (2.7%), but that is too few to judge. It gave no value for 1 more. Its mean signed error is -2.0%, and its largest is 0.22 eV. Its differences between related molecules are 17% off, and 5 of the 5 that are clearly not zero have the right sign. The other methods' mean errors are PBE0-D3(BJ) 11.1% on 14, r²SCAN-D4 15.0% on 14, B2GP-PLYP-D3(BJ) 5.4% on 14, CCSD(T) 1.2% on 14.", "On 16 measured thresholds of dissociative ionisation (of halomethanes, three hydrides and three carbonyls), ωB97M-V is off by a mean of 0.25 eV (2.1%), which passes the limit of 3% that was set beforehand, as do its trends. It had no case like this one, so this counts as unchecked.", "Vertical affinities and the other thresholds have no check of their own."], "check_of_the_search": "120 of these molecules, of up to 25 atoms, were drawn at random and calculated again from other starts, with twice the search. Of 63 main-group ones, 59 kept their ionisation energies and adiabatic affinity within 0.05 eV (about 0.5% of an ionisation energy), and in 1 a value changed by over 0.2 eV or only one search found the ion. Of 57 with a transition metal, 54 kept their ionisation energies and adiabatic affinity within 0.05 eV (about 0.5% of an ionisation energy), and in none a value changed by over 0.2 eV or only one search found the ion.", "check_in_a_second_code": "Psi4 1.11 repeated ωB97M-V's single points for 56 small molecules drawn at random, from its own first guess and with no search for the electronic state. Of 99 adiabatic ionisation energies and affinities, 88 agree within 0.02 eV (about 0.2% of an ionisation energy, or 1% of an affinity), and 9 differ by over 0.1 eV. In 8 of those Psi4's total energies are the higher, as they would be if it stopped in a higher state. The median difference is 0.3 meV. ", "doubts": ["Some of these results are doubtful; see the notes after them."], "ionisation": {"vertical_ionisation_energy": {"eV": {"ωB97M-V": 7.49, "PBE0-D3(BJ)": 7.24, "r²SCAN-D4": 7.26, "B2GP-PLYP-D3(BJ)": 7.23, "CCSD(T)": 7.36}, "agreement": "They agree on its sign, and span 0.26 eV (3% of ωB97M-V's).", "of_which_eV": {"spin–orbit": 0.05}}, "adiabatic_ionisation_energy": {"eV": {"ωB97M-V": 7.2, "PBE0-D3(BJ)": 6.96, "r²SCAN-D4": 6.96, "B2GP-PLYP-D3(BJ)": 7.01, "CCSD(T)": 7.17}, "agreement": "They agree on its sign, and span 0.24 eV (3% of ωB97M-V's).", "of_which_eV": {"zero-point": 0.0, "spin–orbit": 0.12}}, "the_ion's_relaxation_from_the_neutral's_structure_in_ωB97M-V_eV": -0.36, "the_orbital_that_is_emptied_in_ωB97M-V": {"percent_on": {"Ta 6s": 58, "Ta 5d": 40}, "rms_radius_Å": 1.7, "without_that_electron_it_is_a": "triplet"}}, "attachment": {"vertical_electron_affinity": {"eV": {"ωB97M-V": 0.73, "PBE0-D3(BJ)": 0.75, "r²SCAN-D4": 0.55, "B2GP-PLYP-D3(BJ)": 0.76, "CCSD(T)": 0.82}, "agreement": "They agree on its sign, and span 0.27 eV (37% of ωB97M-V's).", "of_which_eV": {"spin–orbit": -0.2}}, "adiabatic_electron_affinity": {"eV": {"ωB97M-V": 0.83, "PBE0-D3(BJ)": 0.81, "r²SCAN-D4": 0.61, "B2GP-PLYP-D3(BJ)": 0.84, "CCSD(T)": 0.91}, "agreement": "They agree on its sign, and span 0.30 eV (36% of ωB97M-V's).", "of_which_eV": {"zero-point": 0.03, "spin–orbit": -0.2}}, "anion's_vertical_detachment_energy": {"eV": {"ωB97M-V": 1.26, "PBE0-D3(BJ)": 0.94, "r²SCAN-D4": 0.82, "B2GP-PLYP-D3(BJ)": 1.13, "CCSD(T)": 1.21}, "agreement": "They agree on its sign, and span 0.44 eV (35% of ωB97M-V's).", "of_which_eV": {"spin–orbit": 0.03}}, "the_ion's_relaxation_from_the_neutral's_structure_in_ωB97M-V_eV": -0.07, "the_extra_electron's_orbital_in_the_relaxed_anion_in_ωB97M-V": {"percent_on": {"Ta 6s": 65, "Ta 5d": 28, "beyond the free atoms' filled and partly filled shells": 6}, "rms_radius_Å": 2.2, "without_that_electron_it_is_a": "quartet"}}, "breaking": {"a_threshold_is": "The least energy that an electron has to bring, for two parts at rest in their lowest forms. An ion can appear later than that, since no barrier or rate of breaking is calculated, and attachment happens only at the molecule's resonances, which aren't calculated either. A negative threshold means that the step gives out energy. To break a bond into neutrals or an ion pair, an electron usually has to excite the molecule first, which can take several eV more than the energy given. Only the breaks that are listed were calculated, and another, such as one within a ligand or the loss of H2 or HX, may need less.", "breaks": [{"parts": [{"species": "Ta(OEt)", "name": "ethoxotantalum", "spins": {"Ta(OEt)": "triplet", "Ta(OEt)⁺": "quartet", "Ta(OEt)⁻": "quartet"}, "in_ωB97M-V_eV": {"adiabatic ionisation energy": 6.56, "adiabatic electron affinity": 0.29}}, {"species": "Cl", "name": "chlorine atom", "spins": {"Cl": "doublet", "Cl⁺": "triplet", "Cl⁻": "singlet"}, "in_ωB97M-V_eV": {"adiabatic ionisation energy": 12.99, "adiabatic electron affinity": 3.59}}], "thresholds": [{"bond dissociation energy at 0 K": "TaCl(OEt) → Ta(OEt) + Cl", "eV": {"ωB97M-V": 5.42, "PBE0-D3(BJ)": 5.42, "r²SCAN-D4": 5.71, "B2GP-PLYP-D3(BJ)": 5.48, "CCSD(T)": 5.31}, "agreement": "They agree on its sign, and span 0.40 eV (7% of ωB97M-V's).", "of_which_eV": {"zero-point": -0.04, "spin–orbit": 0.12}}, {"dissociative ionisation": "e⁻ + TaCl(OEt) → Ta(OEt)⁺ + Cl + 2 e⁻", "eV": {"ωB97M-V": 11.98, "PBE0-D3(BJ)": 11.66, "r²SCAN-D4": 11.83, "B2GP-PLYP-D3(BJ)": 11.83, "CCSD(T)": 11.87}, "agreement": "They agree on its sign, and span 0.32 eV (3% of ωB97M-V's).", "of_which_eV": {"zero-point": -0.03, "spin–orbit": 0.17}, "dissociation_energy_of_TaCl(OEt)⁺_into_these_in_ωB97M-V_eV": 4.78}, {"dissociative ionisation": "e⁻ + TaCl(OEt) → Ta(OEt) + Cl⁺ + 2 e⁻", "eV": {"ωB97M-V": 18.41, "PBE0-D3(BJ)": 18.4, "r²SCAN-D4": 18.74, "B2GP-PLYP-D3(BJ)": 18.37, "CCSD(T)": 18.21}, "agreement": "They agree on its sign, and span 0.53 eV (3% of ωB97M-V's).", "of_which_eV": {"zero-point": -0.04, "spin–orbit": 0.15}, "dissociation_energy_of_TaCl(OEt)⁺_into_these_in_ωB97M-V_eV": 11.21}, {"dissociative attachment": "e⁻ + TaCl(OEt) → Ta(OEt)⁻ + Cl", "eV": {"ωB97M-V": 5.14, "PBE0-D3(BJ)": 5.01, "r²SCAN-D4": 5.18, "B2GP-PLYP-D3(BJ)": 5.23, "CCSD(T)": 4.99}, "agreement": "They agree on its sign, and span 0.24 eV (5% of ωB97M-V's).", "of_which_eV": {"zero-point": -0.07, "spin–orbit": 0.13}, "dissociation_energy_of_TaCl(OEt)⁻_into_these_in_ωB97M-V_eV": 5.97}, {"dissociative attachment": "e⁻ + TaCl(OEt) → Ta(OEt) + Cl⁻", "eV": {"ωB97M-V": 1.84, "PBE0-D3(BJ)": 1.9, "r²SCAN-D4": 2.14, "B2GP-PLYP-D3(BJ)": 1.97, "CCSD(T)": 1.79}, "agreement": "They agree on its sign, and span 0.35 eV (19% of ωB97M-V's).", "of_which_eV": {"zero-point": -0.04, "spin–orbit": 0.16}, "dissociation_energy_of_TaCl(OEt)⁻_into_these_in_ωB97M-V_eV": 2.67}, {"ion pair": "e⁻ + TaCl(OEt) → Ta(OEt)⁺ + Cl⁻ + e⁻", "eV": {"ωB97M-V": 8.4, "PBE0-D3(BJ)": 8.14, "r²SCAN-D4": 8.26, "B2GP-PLYP-D3(BJ)": 8.32, "CCSD(T)": 8.34}, "agreement": "They agree on its sign, and span 0.26 eV (3% of ωB97M-V's).", "of_which_eV": {"zero-point": -0.03, "spin–orbit": 0.21}}]}, {"parts": [{"species": "TaCl", "name": "tantalum monochloride", "spins": {"TaCl": "triplet", "TaCl⁺": "quartet", "TaCl⁻": "quartet"}, "in_ωB97M-V_eV": {"adiabatic ionisation energy": 7.61, "adiabatic electron affinity": 1.12}}, {"species": "OEt", "name": "ethoxyl radical", "spins": {"OEt": "doublet", "OEt⁺": "singlet", "OEt⁻": "singlet"}, "in_ωB97M-V_eV": {"adiabatic ionisation energy, to OEt⁺ (rearranged)": 6.28, "adiabatic electron affinity": 1.55}, "notes": ["OEt⁺ has 1 stretched or broken C–H bond (1.89 Å) and 1 new O–H contact at a bonding distance (0.98 Å).", "In the search's def2-SVP, the lowest form with the neutral's bonds is a triplet 3.9 eV higher, which may not be a minimum."]}], "thresholds": [{"bond dissociation energy at 0 K": "TaCl(OEt) → TaCl + OEt", "eV": {"ωB97M-V": 5.35, "PBE0-D3(BJ)": 5.35, "r²SCAN-D4": 5.56, "B2GP-PLYP-D3(BJ)": 5.6, "CCSD(T)": 5.48}, "agreement": "They agree on its sign, and span 0.25 eV (5% of ωB97M-V's).", "of_which_eV": {"zero-point": -0.17, "spin–orbit": -0.14}}, {"dissociative ionisation": "e⁻ + TaCl(OEt) → TaCl⁺ + OEt + 2 e⁻", "eV": {"ωB97M-V": 12.97, "PBE0-D3(BJ)": 12.62, "r²SCAN-D4": 12.72, "B2GP-PLYP-D3(BJ)": 13.02, "CCSD(T)": 13.03}, "agreement": "They agree on its sign, and span 0.41 eV (3% of ωB97M-V's).", "of_which_eV": {"zero-point": -0.17, "spin–orbit": 0.21}, "dissociation_energy_of_TaCl(OEt)⁺_into_these_in_ωB97M-V_eV": 5.76}, {"dissociative ionisation": "e⁻ + TaCl(OEt) → TaCl + OEt⁺ (rearranged) + 2 e⁻", "eV": {"ωB97M-V": 11.63, "PBE0-D3(BJ)": 11.76, "r²SCAN-D4": 12.0, "B2GP-PLYP-D3(BJ)": 11.89, "CCSD(T)": 11.79}, "agreement": "They agree on its sign, and span 0.37 eV (3% of ωB97M-V's).", "of_which_eV": {"zero-point": -0.05, "spin–orbit": -0.14}, "dissociation_energy_of_TaCl(OEt)⁺_into_these_in_ωB97M-V_eV": 4.43}, {"dissociative attachment": "e⁻ + TaCl(OEt) → TaCl⁻ + OEt", "eV": {"ωB97M-V": 4.23, "PBE0-D3(BJ)": 4.13, "r²SCAN-D4": 4.29, "B2GP-PLYP-D3(BJ)": 4.44, "CCSD(T)": 4.33}, "agreement": "They agree on its sign, and span 0.31 eV (7% of ωB97M-V's).", "of_which_eV": {"zero-point": -0.18, "spin–orbit": -0.11}, "dissociation_energy_of_TaCl(OEt)⁻_into_these_in_ωB97M-V_eV": 5.06}, {"dissociative attachment": "e⁻ + TaCl(OEt) → TaCl + OEt⁻", "eV": {"ωB97M-V": 3.81, "PBE0-D3(BJ)": 3.89, "r²SCAN-D4": 4.06, "B2GP-PLYP-D3(BJ)": 3.99, "CCSD(T)": 3.82}, "agreement": "They agree on its sign, and span 0.25 eV (7% of ωB97M-V's).", "of_which_eV": {"zero-point": -0.16, "spin–orbit": -0.14}, "dissociation_energy_of_TaCl(OEt)⁻_into_these_in_ωB97M-V_eV": 4.64}, {"ion pair": "e⁻ + TaCl(OEt) → TaCl⁻ + OEt⁺ (rearranged) + e⁻", "eV": {"ωB97M-V": 10.51, "PBE0-D3(BJ)": 10.53, "r²SCAN-D4": 10.73, "B2GP-PLYP-D3(BJ)": 10.73, "CCSD(T)": 10.64}, "agreement": "They agree on its sign, and span 0.22 eV (2% of ωB97M-V's).", "of_which_eV": {"zero-point": -0.06, "spin–orbit": -0.11}}]}], "notes": ["In ωB97M-V the lowest dissociative ionisation here is e⁻ + TaCl(OEt) → TaCl + OEt⁺ (rearranged) + 2 e⁻, at 11.63 eV. Another is lower in PBE0-D3(BJ), r²SCAN-D4 and B2GP-PLYP-D3(BJ).", "Of the thresholds given, the lowest whose ion keeps its own bonds is e⁻ + TaCl(OEt) → Ta(OEt)⁺ + Cl + 2 e⁻, at 11.98 eV.", "In ωB97M-V the lowest dissociative attachment here is e⁻ + TaCl(OEt) → Ta(OEt) + Cl⁻, at 1.84 eV. It's the lowest in the other methods too."]}, "structures": [{"species": "TaCl(OEt)", "spin": "doublet", "⟨S²⟩_in_ωB97M-V": 0.96, "spins_relaxed": ["doublet", "quartet"], "electronic_energies_of_other_low_spins_over_this_one_eV": {"quartet": {"ωB97M-V": 0.17, "PBE0-D3(BJ)": -0.14, "r²SCAN-D4": -0.06, "B2GP-PLYP-D3(BJ)": 0.01}}, "starts_relaxed": {"by the learned potential": 66, "by DFT": 5}, "in_ωB97X-D3(BJ)": {"parts": [{"part": "Ta", "count": 1, "Hirshfeld_charge_e": 0.31, "Hirshfeld_spin": 1.0}, {"part": "Cl", "count": 1, "distances_Å": {"Ta–Cl": 2.3}, "Hirshfeld_charge_e": -0.21, "Hirshfeld_spin": 0.0}, {"part": "OEt", "count": 1, "distances_Å": {"Ta–O": 1.843}, "Hirshfeld_charge_e": -0.1, "Hirshfeld_spin": 0.0}], "angles_degrees": {"Cl–Ta–O": [175]}, "zero_point_energy_eV": 1.954, "atoms_Å": "Ta 0.000 0.000 0.000; Cl -0.149 -0.623 -2.209; C 1.286 -0.609 3.713; C 0.440 0.529 3.178; O 0.207 0.368 1.794; H 0.782 -1.566 3.558; H 2.252 -0.639 3.205; H 1.459 -0.476 4.784; H -0.533 0.566 3.678; H 0.937 1.493 3.324"}}, {"species": "TaCl(OEt)⁺", "spin": "triplet", "⟨S²⟩_in_ωB97M-V": 2.0, "spins_relaxed": ["singlet", "triplet"], "electronic_energies_of_other_low_spins_over_this_one_eV": {"singlet": {"ωB97M-V": 0.07, "PBE0-D3(BJ)": 0.15, "r²SCAN-D4": 0.12, "B2GP-PLYP-D3(BJ)": 0.12, "note": "This is a mixture of spins (⟨S²⟩ is 0.83 in ωB97M-V), so the pure singlet's gap may differ much. It's probably about twice as large."}}, "starts_relaxed": {"by the learned potential": 44, "by DFT": 6}, "in_ωB97X-D3(BJ)": {"parts": [{"part": "Ta", "count": 1, "Hirshfeld_charge_e": 0.92, "Hirshfeld_spin": 1.93}, {"part": "Cl", "count": 1, "distances_Å": {"Ta–Cl": 2.23}, "Hirshfeld_charge_e": -0.03, "Hirshfeld_spin": 0.05}, {"part": "OEt", "count": 1, "distances_Å": {"Ta–O": 1.787}, "Hirshfeld_charge_e": 0.11, "Hirshfeld_spin": 0.02}], "angles_degrees": {"Cl–Ta–O": [123]}, "zero_point_energy_eV": 1.958, "atoms_Å": "Ta 0.000 0.000 0.000; Cl 0.074 -2.022 -0.937; C 0.791 -1.456 3.354; C 0.391 -0.012 3.172; O 0.184 0.276 1.756; H 0.012 -2.130 2.991; H 1.730 -1.672 2.840; H 0.935 -1.649 4.418; H -0.554 0.232 3.658; H 1.161 0.687 3.498"}}, {"species": "TaCl(OEt)⁻", "spin": "triplet", "⟨S²⟩_in_ωB97M-V": 2.03, "spins_relaxed": ["singlet", "triplet", "quintet"], "electronic_energies_of_other_low_spins_over_this_one_eV": {"singlet": {"ωB97M-V": 0.32, "PBE0-D3(BJ)": 0.22, "r²SCAN-D4": -0.1, "B2GP-PLYP-D3(BJ)": 0.21, "note": "This is a mixture of spins (⟨S²⟩ is 1.00 in ωB97M-V), so the pure singlet's gap may differ much. It's probably about twice as large."}}, "starts_relaxed": {"by the learned potential": 48, "by DFT": 7}, "in_ωB97X-D3(BJ)": {"parts": [{"part": "Ta", "count": 1, "Hirshfeld_charge_e": -0.32, "Hirshfeld_spin": 1.99}, {"part": "Cl", "count": 1, "distances_Å": {"Ta–Cl": 2.38}, "Hirshfeld_charge_e": -0.37, "Hirshfeld_spin": 0.01}, {"part": "OEt", "count": 1, "distances_Å": {"Ta–O": 1.891}, "Hirshfeld_charge_e": -0.31, "Hirshfeld_spin": 0.0}], "angles_degrees": {"Cl–Ta–O": [179]}, "zero_point_energy_eV": 1.927, "atoms_Å": "Ta 0.000 0.000 0.000; Cl -0.340 -0.469 -2.309; C 1.233 -0.677 3.784; C 0.518 0.529 3.188; O 0.277 0.354 1.837; H 0.626 -1.575 3.648; H 2.187 -0.834 3.275; H 1.419 -0.528 4.854; H -0.436 0.691 3.712; H 1.127 1.433 3.338"}}], "notes_on_the_results": {"doubts": ["The methods disagree on the spin of TaCl(OEt): the quartet is lower in PBE0-D3(BJ) and r²SCAN-D4, by up to 0.14 eV. The relaxed TaCl(OEt) is taken as the doublet in every method.", "In ωB97M-V, TaCl(OEt) is a mixture of spins (⟨S²⟩ is 0.96, against 0.75 for a pure doublet), and no energy is corrected for that.", "The singlet of TaCl(OEt)⁺ lies too close to its triplet to be sure of its spin.", "The methods disagree on the spin of TaCl(OEt)⁻: the singlet is lower in r²SCAN-D4, by up to 0.10 eV. The relaxed TaCl(OEt)⁻ is taken as the triplet in every method.", "In the reference determinant of CCSD(T), Ta(OEt) is a mixture of spins (⟨S²⟩ is 2.18, against 2.00 for a pure triplet), which makes CCSD(T) and B2GP-PLYP-D3(BJ) less sure.", "The doublet of Ta(OEt)⁺ lies too close to its quartet to be sure of its spin.", "The methods disagree on the spin of TaCl: the quintet is lower in PBE0-D3(BJ) and r²SCAN-D4, by up to 0.22 eV. The relaxed TaCl is taken as the triplet in every method.", "In the reference determinant of B2GP-PLYP-D3(BJ), TaCl is a mixture of spins (⟨S²⟩ is 2.36, against 2.00 for a pure triplet), which makes B2GP-PLYP-D3(BJ) less sure.", "OEt keeps 1 imaginary mode, of up to 64i cm⁻¹, which pushing the atoms that way didn't remove."]}, "run_times": ["search over shapes, conformers and spins, with the learned potential OrbMol-v2, 2 runs (9 to 10 atoms): 33 to 45 s each on 4 vCPUs (AMD EPYC).", "ωB97X-D3(BJ) relaxations of a neutral species, with its vibrations, and its single points in four functionals and with spin–orbit coupling, and its ions at that structure, its Hartree–Fock orbitals and its dipole in small fields, in PySCF (10 atoms): 1,700 s on 8 vCPUs (AMD EPYC).", "CCSD(T) in a quadruple-zeta basis, in PySCF, 6 runs (10 atoms): 1,281 to 2,210 s each on 16 vCPUs (AMD EPYC).", "search over the ions' shapes, conformers and spins, with the learned potential OrbMol-v2, 3 runs (8 to 10 atoms): 28 to 68 s each on 4 vCPUs (AMD EPYC, Intel Xeon).", "ωB97X-D3(BJ) relaxations of a cation, with its vibrations, and its single points in four functionals and with spin–orbit coupling, in PySCF (10 atoms): 1,382 s on 8 vCPUs (AMD EPYC).", "ωB97X-D3(BJ) relaxations of an anion, with its vibrations, and its single points in four functionals and with spin–orbit coupling, in PySCF (10 atoms): 1,089 s on 8 vCPUs (AMD EPYC).", "ωB97X-D3(BJ) relaxations of a neutral species, with its vibrations, and its single points in four functionals and with spin–orbit coupling, and its ions at that structure, its Hartree–Fock orbitals and its dipole in small fields, in PySCF, 4 runs (1 to 9 atoms): 20 to 1,638 s each on 4 vCPUs (AMD EPYC).", "CCSD(T) in a quadruple-zeta basis, in PySCF, 6 runs (9 atoms): 546 to 1,352 s each on 8 vCPUs (AMD EPYC, Intel Xeon).", "ωB97X-D3(BJ) relaxations of a cation, with its vibrations, and its single points in four functionals and with spin–orbit coupling, in PySCF, 4 runs (1 to 9 atoms): 14 to 590 s each on 4 vCPUs (AMD EPYC).", "ωB97X-D3(BJ) relaxations of an anion, with its vibrations, and its single points in four functionals and with spin–orbit coupling, in PySCF, 4 runs (1 to 9 atoms): 13 to 1,723 s each on 4 vCPUs (AMD EPYC, Intel Xeon).", "CCSD(T) in a quadruple-zeta basis, in PySCF, 9 runs (1 to 8 atoms): 6 to 327 s each on 4 vCPUs (AMD EPYC)."]}